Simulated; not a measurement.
{"formula": "BaNpO3", "space_group": "Pm-3m", "property": "magnetic ground state among collinear orders", "method": {"name": "r²SCAN+U (U = 1 eV on Np)", "program": "dft", "known_error": "Our tests don't give its error for the magnetic order of a compound of Np or Pu, and it can choose the wrong order, or give one to a crystal that really has none."}, "notes": ["The moments are spins alone, and a site's is that within a sphere whose radius is about 0.4 of its atom's shortest bond.", "The values with spin–orbit coupling rest on a further run, with no atom moved and the spins started along c. All the others leave it out.", "A real form can lie above another if it is made at high pressure or temperature. DFT can also misrank two forms, as r²SCAN puts rutile above anatase, and hcp Co above bcc.", "The moments on neptunium are the spins alone, without the orbital moment, which opposes the spin and is usually as large or larger. The real moments on neptunium, and their order, may be quite different, or they may vanish.", "With spin–orbit coupling a gap in r²SCAN+U is usually too narrow, so it needn't be nearer the real one than the gap without."], "caution": "Some of these results are doubtful; see the notes after them.", "values": {"magnetic_order": "antiferromagnetic", "kind_of_order_is_decided_in_this_method": true, "net_moment_μB_per_formula_unit": 0.0, "site_moments_μB": {"Np": [2.59, -2.59]}, "with_spin_orbit": {"sizes_of_spin_moments_μB": {"Np": 2.45}}, "without_it_on_the_same_k_points": {"sizes_of_spin_moments_μB": {"Np": 2.59}}, "list_of_orders": [{"order": "the ground state's order (spins opposed in all of the Np–Np pairs at 4.44 Å)", "energy_meV_per_magnetic_atom": -11.1}, {"order": "spins opposed in 2/3 of the Np–Np pairs at 4.44 Å", "energy_meV_per_magnetic_atom": -7.7}, {"order": "spins opposed in 1/3 of the Np–Np pairs at 4.44 Å", "energy_meV_per_magnetic_atom": -4.1}, {"order": "parallel spins", "energy_meV_per_magnetic_atom": 0}]}, "structure": {"cell": {"a": 4.443}, "sites": [["Ba", "1a", 0, 0, 0], ["Np", "1b", 0.5, 0.5, 0.5], ["O", "3c", 0, 0.5, 0.5]], "relaxed_in": "r²SCAN+U (U = 1 eV on Np)", "starting_structure": "a calculated one from the Materials Project"}, "ground_state": {"method": "r²SCAN+U", "program": "dft", "energy_above_hull_meV_per_atom": 45}, "notes_on_the_results": {"notes": ["By their coarse meshes of k-points, the list's energies can be several meV off.", "The crystal lies 45 meV per atom above another structure of this formula, one built by analogy with a form of BaPuO₃, in space group Pnma.", "Spins are opposed in all of the Np–Np pairs at 4.44 Å and in none at 6.28 Å. The spins form alternating (111) layers, 2.6 Å apart. The pairs that O bridges at over 140° are Np–O–Np at 4.44 Å (180°), all opposed.", "This is the lowest state found from five collinear starts. The list's distances and energies, per Np, are from rougher runs with fewer k-points, on the structure relaxed from parallel spins. With the full k-points, and relaxed only where that promised a gain, this state lies 11.3 meV per Np below parallel spins. Relaxing this order promised next to no gain, so its structure is the one to which the parallel start relaxed. The list leaves out the state without moments, which lies at +2098.", "The electrons with a U may settle in several states, and this is the lowest that a search found in this cell."]}}